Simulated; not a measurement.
{"formula": "Nb2CrRh9", "space_group": "P4/mmm", "property": "orbital make-up of the electronic states", "method": {"name": "r²SCAN, with Löwdin's projections of the states", "program": "our DFT code", "known_error": "In our tests on 61 crystals, our DFT code and VASP agreed within 0.05 eV on a centre and 1 point on a share nine times in ten, but another choice of orbitals often changes a share by 10 to 60% of itself, and typically moves a centre by 0.1 eV, or by 0.3 for an early metal's d and 0.7 for a metal's p."}, "notes": ["Our DFT code projects the states on free atoms' orbitals, made orthogonal by Löwdin's method, and our own script averages over energy, so counts and shares are approximate.", "A shell's centre is the mean energy of the middle 80% of its filled states, over all its element's atoms, and its marks are the means around their 10% and 90% points. Its count includes its share of the bonds, so a formally empty shell has one too.", "Energies are from the Fermi level, and states are counted down to −12 eV, or −17 for Nb 4d and Cr 3d. A shell may have gaps between its marks, so its centre is a mean and needn't be a level. Weight in a distant band can pull a mark far out, and the centre too.", "Densities of states are of both spins, and are converged to about 5%, except beside narrow peaks and in dips. Those at the Fermi level are averaged over about 0.1 eV, so beside a steep edge they take in its tail.", "The rest of the states lies in shells that aren't named, such as most elements' outer s, or in no orbital, as between the atoms. Most metals' empty p shells aren't projected on, so their neighbours' counts and shares take in part of that weight.", "The remaining notes are on the crystal's structure and ground state.", "r²SCAN puts the magnetic metals Cr, Fe and Co too low in energy beside many of their compounds, so one that has been made can seem unstable, most of all where that element is among its competing phases.", "r²SCAN can give a metal moments that are too large, or that the real one lacks, and can choose the wrong order."], "caution": "The crystal's structure or ground state is in some doubt; see the notes after the results.", "structure": {"cell": {"a": 3.843, "c": 11.512}, "sites": [["Nb", "2g", 0, 0, 0.3301], ["Cr", "1a", 0, 0, 0], ["Rh", "1c", 0.5, 0.5, 0], ["Rh", "2e", 0, 0.5, 0.5], ["Rh", "2h", 0.5, 0.5, 0.3321], ["Rh", "4i", 0, 0.5, 0.163]], "relaxed_in": "r²SCAN", "starting_structure": "a calculated one from the Alexandria database"}, "values": {"filled_shells": {"Nb 4d": {"electrons_per_atom": 4.0, "centre_eV": -3.26, "lower_mark_eV": -5.4, "upper_mark_eV": -0.8}, "Cr 3d": {"electrons_per_atom": 4.9, "centre_eV": -2.18, "lower_mark_eV": -4.7, "upper_mark_eV": -0.4}, "Rh 4d": {"electrons_per_atom": 8.2, "centre_eV": -3.03, "lower_mark_eV": -5.2, "upper_mark_eV": -0.9}}, "states_at_the_fermi_level_per_eV_per_atom": 0.69, "mean_states_per_eV_per_atom_in_ranges_from_the_fermi_level": {"−1.5 to 0 eV": 1.11, "−0.3 to 0 eV": 0.77, "0 to 0.3 eV": 0.77, "0 to 1.5 eV": 0.68}, "shares_at_the_fermi_level_percent": {"Rh 4d": 67, "Cr 3d": 14, "Nb 4d": 9, "the rest": 10}, "states_at_the_fermi_level_per_eV_per_atom_of_its_element": {"Nb 4d": 0.38, "Cr 3d": 1.16, "Rh 4d": 0.61}}, "ground_state": {"method": "r²SCAN", "program": "our DFT code", "energy_above_hull_meV_per_atom": 24, "magnetic_order": "antiferromagnetic", "kind_of_order_is_decided_in_this_method": false}, "notes_on_the_results": {"notes": ["Within 1.5 eV of the Fermi level the density of states, per eV and atom and averaged over about 0.1 eV, is highest (1.56) at the lower end of that range. Within 1.5 eV of the Fermi level it is lowest (0.36) at +1.10 eV.", "The remaining notes are on the crystal's structure and ground state.", "The magnetic order is undecided, since the lowest states are too close to rank with confidence."]}, "run_times": {"this_property": ["Our DFT code, r²SCAN single point with density of states (24 atoms, 243 k-points, 867-point k-mesh for the density of states, spin-polarised): 57 s on 16 vCPUs (AMD EPYC)."]}}